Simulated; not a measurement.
{"formula": "Y8Mg", "space_group": "Fmmm", "property": "plasma frequency and Fermi velocity", "method": {"name": "r²SCAN", "program": "The DFT code and BoltzTraP2 26.3.1", "known_error": "In our tests on 28 metals, its plasma frequencies missed the measured ones by 13% in the median and were mostly too high, most of all in the magnets Fe and FeSn, at 1.7 and 2.6 times the measured."}, "notes": ["BoltzTraP2 interpolated the bands from 350 irreducible k-points. The sums over the Fermi surface are at 300 K, without spin–orbit coupling. The plasma frequency is Drude's, unscreened. All electrons are taken to have one mean free path λ, which isn't calculated. Correlations that make electrons heavier are left out.", "These are the figures of the magnetic order that is given, and can change much with that order.", "The remaining notes are on the crystal's structure and ground state.", "r²SCAN can give a metal moments that are too large, or that the real one lacks, and can choose the wrong order."], "values": {"plasma_frequency_eV": 1.77, "rms_fermi_velocity_1e5_m_per_s": 2.02, "resistivity_times_mean_free_path_1e-16_ohm_m2": 34.5, "lowest_plasma_frequency_eV": 1.58, "highest_plasma_frequency_eV": 2.08, "resistivity_times_mean_free_path_along_best_axis_1e-16_ohm_m2": 25.7, "resistivity_times_mean_free_path_along_worst_axis_1e-16_ohm_m2": 43.7, "spin_polarisation_of_current_percent": 19}, "structure": {"cell": {"a": 5.146, "b": 14.624, "c": 15.595}, "sites": [["Y", "8h", 0, 0.3335, 0], ["Y", "8i", 0, 0, 0.3313], ["Y", "16m", 0, 0.1682, 0.165], ["Mg", "4a", 0, 0, 0]], "relaxed_in": "r²SCAN", "starting_structure": "a calculated one from the Alexandria database"}, "ground_state": {"method": "r²SCAN", "program": "dft", "energy_above_hull_meV_per_atom": 75, "magnetic_order": "ferrimagnetic"}, "notes_on_the_results": {"notes": ["The plasma frequency is 2.08 eV along a, 1.60 along c and 1.58 along b, with a root mean square of 1.77.", "The resistivity times λ is 25.7 × 10⁻¹⁶ Ω m² along a, 39.9 along b and 43.7 along c, with a harmonic mean of 34.5.", "The mean plasma frequency is 1.37 eV for the spin of the positive moments and 1.12 eV for the spin of the negative moments, which add in squares. In these sums the two spins have 0.60 and 0.35 states per eV and atom, with root-mean-square velocities of 1.97 and 2.11 × 10⁵ m/s. With one relaxation time, the current's spin polarisation is 19%, in favour of the spin of the positive moments.", "The remaining notes are on the crystal's structure and ground state.", "The crystal's relaxation began in space group I4/mmm with 9 atoms in the primitive cell, and didn't keep that symmetry."]}, "run_times": {"this_property": ["r²SCAN single point with band energies, 5 runs (9 atoms, 320 k-points, spin-polarised): from 30 s (bands at 70 k-points) to 53 s (bands at 320 k-points) on 16 vCPUs (AMD EPYC), summing to 3.2 min.", "BoltzTraP2, band interpolation and Boltzmann transport, 3 runs (9 atoms, 18 bands): from 7 s (70 irreducible k-points) to 8 s (168 irreducible k-points) on 4 vCPUs (AMD EPYC), summing to 22 s.", "Together these used 53 vCPU-minutes."]}}